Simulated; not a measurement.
{"formula": "KPbPS4", "space_group": "Pnma", "property": "effective masses", "method": {"name": "r²SCAN+rVV10 without spin–orbit coupling or phonons, as the bare bands' conductivity masses, averaged over each edge's carriers at 300 K", "program": "The DFT code and BoltzTraP2 26.3.1"}, "notes": ["A carrier's mass is the harmonic mean over directions.", "The distance to the next band is the least at one k-point, among the states within 0.1 eV of the edge.", "Spin–orbit coupling on its heavy atoms can change the masses markedly.", "Spin–orbit coupling splits a degenerate valence top, and can make the holes' density-of-states mass lighter.", "Coordinates of k are in the reciprocal axes of the conventional cell.", "The remaining notes are on the crystal's structure and ground state.", "The gap in r²SCAN+rVV10 is typically 20 to 30% too narrow, by our tests.", "With spin–orbit coupling a gap in r²SCAN+rVV10 is usually too narrow, so it needn't be nearer the real one than the gap without."], "caution": "Some of these results are doubtful; see the notes after them.", "values": {"electron_mass_mₑ": 0.81, "electron_masses_by_direction_mₑ": {"along c": 0.41, "along b": 0.79, "along a": 40}, "electron_density_of_states_mass_mₑ": 1.9, "effective_density_of_conduction_states_at_300_K_per_cm3": 6.5e+19, "conduction_bottom_at": "zone-boundary point k = (0, 0, 0.5)", "distance_to_the_next_conduction_band_eV": 0.0, "hole_mass_mₑ": 3.5, "hole_masses_by_direction_mₑ": {"along b": 1.7, "along c": 5.0, "along a": 18}, "hole_density_of_states_mass_mₑ": 8.9, "effective_density_of_valence_states_at_300_K_per_cm3": 6.7e+20, "valence_top_at": "zone-boundary point k = (0.5, 0, 0.5)", "distance_to_the_next_valence_band_eV": 0.0}, "structure": {"cell": {"a": 16.575, "b": 6.608, "c": 6.529}, "sites": [["K", "4c", 0.2113, 0.25, -0.0198], ["Pb", "4c", 0.4779, 0.25, 0.7836], ["P", "4c", 0.4024, 0.25, 0.28], ["S", "4c", 0.0235, 0.25, 0.1483], ["S", "4c", 0.3309, 0.25, 0.5333], ["S", "8d", 0.1221, 0.5026, 0.6031]], "relaxed_in": "r²SCAN+rVV10", "starting_structure": "a measured one from the Crystallography Open Database"}, "ground_state": {"method": "r²SCAN+rVV10", "program": "dft", "energy_above_hull_meV_per_atom": 0, "magnetic_order": "none"}, "notes_on_the_results": {"notes": ["Two bands meet at the conduction bottom.", "The valence band comes within 0.02 eV of its top at the zone-boundary point k = (0, 0, 0.5) too.", "Two bands meet at the valence top.", "HSE06 puts the valence top near k = (0, 0.33, 0.33), so the holes' masses may differ from these."], "on_the_method": {"known_error": "We have no test on bands as narrow as its holes', whose masses depend strongly on the functional, and whose real carriers often hop as small polarons."}}, "run_times": {"this_property": ["r²SCAN+rVV10 single point with band energies, 6 runs (28 atoms, 18 k-points): from 29 s (bands at 24 k-points) to 66 s (bands at 320 k-points) on 16 vCPUs, summing to 4.8 min.", "r²SCAN+rVV10 single point with band energies (28 atoms, 18 k-points, bands at 1 k-point): 18 s on 4 vCPUs (AMD EPYC).", "BoltzTraP2, band interpolation and Boltzmann transport (28 atoms, 14 bands, 626 irreducible k-points): 9 s on 4 vCPUs (Intel Xeon).", "Together these used 78 vCPU-minutes."]}}